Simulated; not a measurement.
{"title": "The residual resistivity of Cu (fcc) with Mo on sites of Cu, 12.0 for each 100 of all its sites", "composition, at.%": {"Cu": 88.0, "Mo": 12.0}, "the perfect crystal": "Cu (fcc), Fm-3m (225)", "series": ["The residual resistivity of Cu (fcc) with Mo on sites of Cu", "The residual resistivity of Cu (fcc) with defects, about 12 for each 100 of all the crystal's sites", "The residual resistivity of metals with Mo on sites of the host, about 12 for each 100 of all the crystal's sites"], "method": "The Kubo–Greenwood formula, summed by our own script on the levels and velocities of plane-wave PAW DFT in VASP 6.6.1, in PBEsol, r²SCAN and LDA, all on structures that PBEsol relaxed at 400 eV on 2×2×2 k-points. Each method has one self-consistent run on each cell, on 8 other inequivalent k-points, at 400 eV, with a Gaussian smearing of 0.1 eV and the PBE PAW datasets Cu and Mo. The moments are collinear and began parallel, but were free to turn over, and no other magnetic order was tried. Each spin's resistivity is fitted alone, and the two are combined in parallel, as if no spin flipped. PBEsol comes first, since r²SCAN tends to overestimate metals' moments. Since weak moments are easily lost, each run's charge first settled without spin, and moments of 1.2 μB on each Mo then had 20 steps of plain mixing, before Pulay's. The atoms' relaxation had no spin. The perfect crystal was run without spin. A periodic cell conducts perfectly by itself, so each one's conductivity, as a mean over directions, was summed with an added scattering rate η of 0.1 to 0.5 eV (a Lorentzian's half width), and fitted to 1/(ρ + aη) + cη. The result is the cells' mean ρ, and the extrapolation is our own. The atoms are at rest, so it leaves out phonons, as well as grain boundaries, surfaces, spin–orbit coupling and localisation beyond the cell.", "structures found by": "Three supercells of different shapes each had 208 Cu sites. In each, 25 random Cu atoms were replaced by Mo. Each cell was shaken and relaxed on the learned potential PET-MAD, and PBEsol then relaxed its atoms and its cell. The disorder is frozen in, and wasn't annealed. We didn't calculate whether the crystal would hold so much, or would hold it in this form, so a real film may instead have other defects, clusters or a second phase.", "our tests": "We compared about 680 of our results with about 3 defects for each 100 sites, in PBEsol, with the dilute limit by another method and program, which they needn't match exactly. In hosts with ample carriers, about 530 defects with no spin gave a median of 0.99 times that limit, with four fifths between 0.78 and 1.22 times, and all between 0.3 and 2.5. Another 70 weak scatterers, whose limit is under 5 µΩ·cm, gave 0.8 to 2.3 times, and 34 that were run with spin 0.2 to 1.9. In semimetals and other hosts with few carriers, 46 gave 0.1 to 3.3 times. That leaves out the cases that we call unresolved and ten whose guests lay in another place, and no larger amount was compared. The functionals share these errors, so their spread is no bound on them.", "lab check": "This method narrowly passed its lab check on crystals. r²SCAN (or PBEsol, for three with moments) was off by a factor of 1.32 on average, where our limit for passing is 1.35, against the measured residual resistivities of 21 crystals with 2 to 26% of vacancies or solutes. It gave 0.6 to 1.3 times the measured value, but 3.5 times for one nitride whose perfect crystal is unstable. It put in the right order all ten pairs that differ only in amount, and whose measured values differ by over 20%. None had interstitials or exchanged atoms, and none was of NiAl, TiN, Ru, Mo, Rh or Ir.", "doubts": ["Its moments began parallel, and its electrons' spins never flip. Unaligned moments or spin–orbit coupling could raise the value. r²SCAN tends to overestimate metals' moments."], "results": {"PBEsol": {"the residual resistivity, in µΩ·cm": 135, "the same from each cell alone, µΩ·cm": [134, 138, 133], "the same from η of 0.2 to 0.6 eV, µΩ·cm": 134, "the same for each spin alone, along the starting moments and against them, as a mean over the cells with spin, µΩ·cm": [270, 270], "the same for the perfect crystal, which should give zero, µΩ·cm": 0.0, "states at the Fermi level, per eV and atom": 0.5, "the perfect crystal's states there": 0.31, "mean and largest size of an atom's moment, μB": [0.0, 0.0], "each cell's net moment and the sum of its atoms' moments' sizes, μB": [[0.0, 0.0], [0.0, 0.0], [0.0, 0.0]]}, "r²SCAN": {"the residual resistivity, in µΩ·cm": 137, "the same from each cell alone, µΩ·cm": [136, 140, 135], "the same from η of 0.2 to 0.6 eV, µΩ·cm": 136, "the same for each spin alone, along the starting moments and against them, as a mean over the cells with spin, µΩ·cm": [280, 270], "the same for the perfect crystal, which should give zero, µΩ·cm": 0.0, "states at the Fermi level, per eV and atom": 0.46, "the perfect crystal's states there": 0.29, "mean and largest size of an atom's moment, μB": [0.01, 0.54]}, "LDA": {"the residual resistivity, in µΩ·cm": 134, "the same from each cell alone, µΩ·cm": [133, 137, 132], "the same from η of 0.2 to 0.6 eV, µΩ·cm": 134, "the same for each spin alone, along the starting moments and against them, as a mean over the cells with spin, µΩ·cm": [270, 270], "the same for the perfect crystal, which should give zero, µΩ·cm": 0.0, "states at the Fermi level, per eV and atom": 0.5, "the perfect crystal's states there": 0.31, "mean and largest size of an atom's moment, μB": [0.0, 0.0], "each cell's net moment and the sum of its atoms' moments' sizes, μB": [[0.0, 0.0], [0.0, 0.0], [0.0, 0.0]]}}, "the methods' range, as % of their mean": 2, "the resistivity over the number of defects for each 100 of all the sites, µΩ·cm": {"PBEsol": 11, "r²SCAN": 11, "LDA": 11}, "each element's rough share of the states at the Fermi level within the atoms' spheres, in PBEsol, %": {"Cu": 58, "Mo": 42}, "the relaxed cells, in PBEsol": {"density, g/cm³": 9.42, "the perfect crystal's density, g/cm³": 9.37, "swelling over the perfect crystal with as many sites, % by volume (unsure by 0.5 points or more)": 5.5, "the largest principal strain of any cell against the perfect crystal, at equal volumes, % (unsure by up to 2 points)": 0.6, "rms move of the atoms from their sites, Å": 0.09, "shortest and typical distance from an atom of the first element to the nearest of the second, Å": {"Mo–Mo": [2.25, 2.44], "Mo–Cu": [2.51, 2.56], "Cu–Cu": [2.4, 2.49]}}, "the first cell": {"vectors, Å": [[3.642, -9.025, 9.072], [3.649, -7.197, -10.866], [12.735, 5.398, -0.012]], "atoms, Å": [["Cu", 16.37, -3.64, -9.05], ["Cu", 16.3, -5.48, -7.24], ["Cu", 16.36, -7.22, -5.43], ["Cu", 14.48, -10.74, -3.53], ["Cu", 16.35, -8.95, -3.63], ["Cu", 18.21, -7.19, -3.65], ["Cu", 16.43, -10.78, -1.89], ["Cu", 10.89, -5.49, -9.02], ["Cu", 12.89, -3.7, -9.05], ["Cu", 14.57, -1.81, -9.09], ["Cu", 9.1, -9.02, -7.26], ["Cu", 10.91, -7.22, -7.24], ["Cu", 12.77, -5.44, -7.21], ["Cu", 14.58, -3.64, -7.25], ["Cu", 9.13, -10.82, -5.44], ["Cu", 10.91, -9.0, -5.47], ["Cu", 12.7, -7.24, -5.45], ["Cu", 14.51, -5.47, -5.42], ["Cu", 16.19, -3.64, -5.36], ["Cu", 9.14, -12.58, -3.62], ["Cu", 10.92, -10.77, -3.65], ["Cu", 12.67, -8.98, -3.63], ["Cu", 14.5, -7.23, -3.66], ["Cu", 16.32, -5.45, -3.62], ["Cu", 9.04, -14.45, -1.9], ["Cu", 10.96, -12.56, -1.9], ["Cu", 12.66, -10.71, -1.8], ["Cu", 14.56, -8.92, -1.83], ["Cu", 16.4, -7.2, -1.79], ["Cu", 16.44, -8.98, -0.03], ["Cu", 18.24, -7.18, 0.01], ["Cu", 5.4, -7.24, -9.07], ["Cu", 8.94, -3.59, -9.06], ["Cu", 7.34, -7.2, -7.23], ["Cu", 9.11, -5.4, -7.24], ["Cu", 12.87, -1.77, -7.24], ["Cu", 14.55, 0.04, -7.3], ["Cu", 7.47, -9.0, -5.35], ["Cu", 9.16, -7.2, -5.45], ["Cu", 10.93, -5.41, -5.45], ["Cu", 12.78, -3.61, -5.46], ["Cu", 14.56, -1.79, -5.43], ["Cu", 7.34, -10.83, -3.63], ["Cu", 9.19, -8.99, -3.61], ["Cu", 10.91, -7.2, -3.63], ["Cu", 12.69, -5.44, -3.65], ["Cu", 14.47, -3.63, -3.61], ["Cu", 7.32, -12.55, -1.82], ["Cu", 9.16, -10.79, -1.82], ["Cu", 10.89, -8.98, -1.78], ["Cu", 12.68, -7.25, -1.8], ["Cu", 16.34, -3.67, -1.81], ["Cu", 7.29, -14.42, 0.04], ["Cu", 10.94, -10.74, 0.02], ["Cu", 12.72, -8.97, 0.03], ["Cu", 14.56, -7.24, 0.01], ["Cu", 16.38, -5.4, 0.01], ["Cu", 12.7, -10.77, 1.84], ["Cu", 14.63, -8.99, 1.81], ["Cu", 16.38, -7.18, 1.75], ["Cu", 3.54, -7.2, -7.24], ["Cu", 5.39, -5.47, -7.14], ["Cu", 7.32, -3.55, -7.12], ["Cu", 7.33, -5.42, -5.48], ["Cu", 9.17, -3.59, -5.45], ["Cu", 10.98, -1.79, -5.49], ["Cu", 12.75, 0.0, -5.47], ["Cu", 5.42, -9.05, -3.52], ["Cu", 7.39, -7.19, -3.61], ["Cu", 9.15, -5.39, -3.65], ["Cu", 10.97, -3.6, -3.67], ["Cu", 12.77, -1.81, -3.66], ["Cu", 14.53, -0.01, -3.62], ["Cu", 5.45, -10.85, -1.8], ["Cu", 9.17, -7.18, -1.78], ["Cu", 10.94, -5.41, -1.81], ["Cu", 12.69, -3.63, -1.81], ["Cu", 14.47, -1.86, -1.8], ["Cu", 7.29, -10.79, 0.02], ["Cu", 9.11, -9.0, 0.03], ["Cu", 10.9, -7.19, 0.04], ["Cu", 12.71, -5.43, 0.05], ["Cu", 14.5, -3.64, 0.04], ["Cu", 7.29, -12.61, 1.81], ["Cu", 9.11, -10.79, 1.82], ["Cu", 10.9, -8.99, 1.81], ["Cu", 12.78, -7.19, 1.77], ["Cu", 14.57, -5.42, 1.79], ["Cu", 16.37, -3.63, 1.85], ["Cu", 14.66, -7.19, 3.6], ["Cu", 16.37, -5.39, 3.61], ["Cu", 3.57, -5.4, -5.43], ["Cu", 5.41, -3.58, -5.49], ["Cu", 7.24, -1.75, -5.45], ["Cu", 3.54, -7.25, -3.54], ["Cu", 7.32, -3.62, -3.8], ["Cu", 9.16, -1.8, -3.76], ["Cu", 11.01, 0.01, -3.66], ["Cu", 12.76, 1.8, -3.61], ["Cu", 5.45, -7.21, -1.78], ["Cu", 7.37, -5.49, -1.76], ["Cu", 11.1, -1.79, -1.84], ["Cu", 12.8, 0.0, -1.81], ["Cu", 5.47, -9.02, 0.0], ["Cu", 7.29, -7.2, 0.05], ["Cu", 9.13, -5.4, 0.05], ["Cu", 11.02, -3.65, 0.07], ["Cu", 12.75, -1.82, 0.05], ["Cu", 14.53, -0.03, 0.02], ["Cu", 5.47, -10.76, 1.78], ["Cu", 7.29, -9.0, 1.78], ["Cu", 9.08, -7.2, 1.82], ["Cu", 10.92, -5.41, 1.84], ["Cu", 12.76, -3.62, 1.87], ["Cu", 14.53, -1.83, 1.86], ["Cu", 7.28, -10.77, 3.57], ["Cu", 9.08, -8.99, 3.59], ["Cu", 10.92, -7.19, 3.53], ["Cu", 12.79, -5.47, 3.57], ["Cu", 14.55, -3.61, 3.65], ["Cu", 12.79, -7.21, 5.43], ["Cu", 14.58, -5.47, 5.47], ["Cu", 3.58, -3.59, -3.67], ["Cu", 5.37, -1.77, -3.73], ["Cu", 7.25, 0.04, -3.72], ["Cu", 3.55, -5.44, -1.78], ["Cu", 10.99, 1.73, -1.82], ["Cu", 12.81, 3.55, -1.82], ["Cu", 5.45, -5.44, 0.05], ["Cu", 7.23, -3.66, 0.11], ["Cu", 11.06, 0.04, 0.05], ["Cu", 12.82, 1.79, 0.01], ["Cu", 5.46, -7.23, 1.83], ["Cu", 7.26, -5.43, 1.83], ["Cu", 9.09, -3.64, 1.82], ["Cu", 11.0, -1.79, 1.86], ["Cu", 12.78, -0.02, 1.85], ["Cu", 5.49, -9.01, 3.6], ["Cu", 7.28, -7.22, 3.61], ["Cu", 9.04, -5.38, 3.57], ["Cu", 10.88, -3.57, 3.55], ["Cu", 12.74, -1.8, 3.67], ["Cu", 14.57, -0.02, 3.63], ["Cu", 5.49, -10.81, 5.46], ["Cu", 7.26, -9.01, 5.43], ["Cu", 14.56, -1.78, 5.44], ["Cu", 10.91, -7.31, 7.32], ["Cu", 12.75, -5.54, 7.3], ["Cu", 14.58, -3.63, 7.22], ["Cu", 1.86, -3.61, -1.8], ["Cu", 3.64, -1.83, -1.81], ["Cu", 5.36, 0.0, -1.81], ["Cu", 3.62, -3.64, 0.02], ["Cu", 5.41, -1.81, 0.06], ["Cu", 7.18, 0.01, 0.08], ["Cu", 9.12, 1.7, 0.05], ["Cu", 3.63, -5.42, 1.84], ["Cu", 5.44, -3.63, 1.81], ["Cu", 7.24, -1.81, 1.84], ["Cu", 9.1, 0.01, 1.88], ["Cu", 10.96, 1.73, 1.84], ["Cu", 3.67, -7.21, 3.61], ["Cu", 5.49, -5.43, 3.62], ["Cu", 7.24, -3.6, 3.6], ["Cu", 9.07, -1.81, 3.57], ["Cu", 10.89, -0.06, 3.65], ["Cu", 5.52, -7.2, 5.43], ["Cu", 7.27, -5.37, 5.43], ["Cu", 9.05, -3.57, 5.4], ["Cu", 10.85, -1.82, 5.43], ["Cu", 5.51, -9.04, 7.26], ["Cu", 7.25, -7.21, 7.27], ["Cu", 9.06, -5.36, 7.3], ["Cu", 1.84, -1.84, 0.03], ["Cu", 3.61, -0.05, 0.01], ["Cu", 5.38, 1.76, -0.02], ["Cu", 1.83, -3.65, 1.84], ["Cu", 3.63, -1.82, 1.82], ["Cu", 5.43, -0.03, 1.84], ["Cu", 3.74, -3.66, 3.61], ["Cu", 3.68, -5.42, 5.41], ["Cu", 3.69, -7.16, 7.2], ["Cu", 0.06, -0.04, -0.04], ["Mo", 14.54, -12.6, -1.66], ["Mo", 18.29, -9.0, -1.84], ["Mo", 14.6, -10.86, -0.02], ["Mo", 7.13, -5.35, -9.05], ["Mo", 5.47, -9.03, -7.11], ["Mo", 10.94, -3.53, -7.39], ["Mo", 5.48, -10.69, -5.49], ["Mo", 14.48, -5.44, -1.79], ["Mo", 9.24, -12.7, -0.01], ["Mo", 5.44, -7.35, -5.39], ["Mo", 7.31, -9.01, -1.81], ["Mo", 12.79, -8.96, 3.59], ["Mo", 5.46, -5.4, -3.63], ["Mo", 9.04, -3.45, -1.76], ["Mo", 16.41, -3.62, 5.45], ["Mo", 18.15, -7.17, 3.59], ["Mo", 5.53, -3.69, -1.89], ["Mo", 7.22, -1.8, -1.88], ["Mo", 9.12, -0.15, -1.77], ["Mo", 3.6, -7.25, 0.02], ["Mo", 9.19, -1.78, 0.01], ["Mo", 9.15, -7.13, 5.46], ["Mo", 10.91, -5.4, 5.44], ["Mo", 12.63, -3.7, 5.47], ["Mo", 10.95, 3.55, -0.06]]}, "run_times": ["relaxations with the learned potential PET-MAD, and not DFT, 4 runs (208 atoms): 42 to 66 s each on 4 vCPUs (AMD EPYC).", "PBEsol relaxation, in VASP, 4 runs (208 atoms): 903 to 7,699 s each on 32 vCPUs (AMD EPYC, Intel Xeon).", "r²SCAN single point with optical matrix elements, in VASP, 6 runs (208 atoms): 2,275 to 22,045 s each on 32 vCPUs (AMD EPYC, Intel Xeon).", "PBEsol single point with optical matrix elements, in VASP, 6 runs (208 atoms): 2,152 to 14,231 s each on 32 vCPUs (AMD EPYC, Intel Xeon).", "LDA single point with optical matrix elements, in VASP, 6 runs (208 atoms): 2,284 to 15,813 s each on 32 vCPUs (AMD EPYC, Intel Xeon)."]}